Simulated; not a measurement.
{"formula": "Na3ScBr6", "space_group": "P-31c", "property": "band gap under pressure", "method": {"name": "r²SCAN+rVV10, from cells of slightly less and more volume with the shape and atoms relaxed, at 0 K", "program": "dft", "known_error": "In our tests of r²SCAN on nine mostly stiff crystals without moments, the gap's dE/d ln V was on average 1.0 eV from the measured one and its dE/dP 7 meV per GPa, though a soft crystal's error per GPa can be many times that."}, "notes": ["The remaining notes are on the crystal's structure and ground state.", "The gap of a halide in r²SCAN+rVV10 is typically 25 to 35% too narrow, by our tests."], "caution": "Some of these results are doubtful; see the notes after them.", "values": {"gap_slope_with_pressure_meV_per_GPa": -20.9, "gap_slope_with_log_volume_eV": 0.41, "least_direct_gap_slope_with_log_volume_eV": 0.41, "hydrostatic_bulk_modulus_GPa": 19.8}, "structure": {"cell": {"a": 7.182, "c": 12.99}, "sites": [["Na", "2a", 0, 0, 0.25], ["Na", "4f", "1/3", "2/3", 0.5343], ["Sc", "2c", "1/3", "2/3", 0.25], ["Br", "12i", 0.0426, 0.3612, 0.129]], "relaxed_in": "r²SCAN+rVV10", "starting_structure": "a measured one from the Crystallography Open Database"}, "ground_state": {"method": "r²SCAN+rVV10", "program": "dft", "energy_above_hull_meV_per_atom": 13, "band_gap_eV": 3.8, "magnetic_order": "none"}, "notes_on_the_results": {"notes": ["With 2% less and more volume (steps of 0.02 in ln V), and the shape and atoms relaxed, the pressure changes by +0.42 and −0.38 GPa, which is a bulk modulus of 19.8 GPa. Each 1% of volume changes a by 0.34% and c by 0.32%.", "The r²SCAN+rVV10 gap changes by −9 meV when squeezed and by +8 meV when stretched, so dE/d ln V is 0.41 eV and dE/dP is −20.9 meV per GPa.", "The gap stays direct, so the least direct gap has nearly the same slope.", "A slope of under 1 eV in the volume is within the method's error, so even its sign is unsure."]}, "run_times": {"this_property": ["r²SCAN+rVV10 relaxation in a fixed cell, 5 runs (20 atoms, 75 k-points): from 9 s (1 step) to 22 s (4 steps) on 16 vCPUs (AMD EPYC), summing to 76 s.", "r²SCAN+rVV10 single point with band energies, 3 runs (20 atoms, 32 k-points, bands at 18 k-points): 9 to 11 s each on 16 vCPUs (AMD EPYC), summing to 31 s.", "Together these used 29 vCPU-minutes."]}}